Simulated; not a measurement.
{"kind": "the pinning of a ferroelectric domain wall by a point defect", "material": "HfO₂", "phase": "the polar orthorhombic phase (Pca2₁), with its long axis a, its polar and spacer layers of oxygen stacked along b, and its polar axis c. Its non-polar parent is taken as the cubic fluorite", "condition": "on its own relaxed lattice", "wall": "180° wall on (010), with the tetragonal pattern reversed and the polar layers in register, which is locally Pbca", "domains": "B is A under the operation (a,b,−c) about a cation's site of the cubic fluorite. The tetragonal pattern is the oxygen columns' alternating shift along a.", "route": "As the wall moves, the threefold oxygens pass through the cations' plane, into the next tetrahedron along c. A layer that is half switched shears towards the monoclinic phase, and isn't counted as a form of this wall.", "defect": "La in place of Hf paired with a vacancy of O, with a charge of +1", "site": "at (0, 0, 0) and (0.25, −0.25, −0.25) of the non-polar parent's cell. The oxygen's site has 3 cation neighbours in A and 3 in B", "method": "Plane-wave PAW DFT at 0 K, with no applied field and no zero-point energy, in our DFT code, whose builds are named with the runs below. The main method is r²SCAN+rVV10, on whose forces the structures were relaxed. The periodic cell has 168 sites and two walls, and is 35 Å long. Its vectors are held at the clean cell's, midway through a step. The defect repeats every 7.3 Å along the wall, one to 53 Å², and every energy is for that area. A uniform background balances its charge, with no correction. Its images make a charged sheet, whose field can attract a wall that is more polarisable than a domain. One wall was put at 4 places, 5.0 Å apart. At each, the defect began on its own site, wherever the switching had carried that, and its diffusion wasn't searched. Deep in a domain the defect lies 11.9 Å or more from either wall. Each time DFT relaxed it, the learned potential PET-MAD then relaxed 11 shaken copies, and DFT tried the lowest other forms that it found, and those from the wall's other places, if any. PET-MAD also relaxed up to 23 starts each time with one nearby oxygen moved by about 1 Å. DFT tried up to three low forms from those, and any like forms from the other places, short of a hop, which lowered 2 of the 6 structures, by up to 0.04 eV. Switching carries one part of the defect along, and a wall that leaves it behind wasn't calculated. A wall's stated distance leaves out any slide or lean of under a fifth of a step. At its lowest place, the host's moves and any empty site count from a clean cell whose wall lies only about there, which can shift them by 0.1 Å or more. A climbing elastic band joins each place to the next. It began on the clean wall's path, and on another too where PET-MAD found a lower one from other orders of the moving rows. The values in r²SCAN, PBEsol, LDA and HSE06 are single points on the main method's structures, stretched to each one's own lattice, which tend to agree better than separate relaxations would. Our DFT code's energies are on a shifted 2×2×1 k-mesh, at a cutoff of 540 eV (510 in HSE06). Its search for lower electronic states was on for each of those points, which were closed shells, without spin.", "numerical_checks": "For 55 cases in AlN, GaN and ZnO, a cell of 1.5 or 2 times the area, with longer columns, changed 54 bindings by 0.012 eV on average (7% of their mean size, and 0.15 eV at most, though some under 0.04 eV rose by half or more), and one by 0.22 eV, or 46% (GaN's N vacancy with a charge of +3, which took another form in the wider cell). But the barrier through the defect, less the clean wall's, fell in 46 of the 47 that have one, on average by about 100% of its mean size, and in nine enough to change its sign. For three defects in PbTiO₃, at 2.25 times the area, those two changes were 27% and 87%. For six at HfO₂'s Pbca wall, at twice the area, they were 7% and 104%, and for a charged vacancy the second changed sign. At another of HfO₂'s (010) walls three bindings fell by 8 to 38%, most for a charged vacancy that had held the wall partway through a step. So barriers, and such bindings, hold only for the cell that is named. Other walls of fluorites, and the niobates, hadn't been compared so. In 16 cases VASP's bindings on the same structures differed by 4% on average. Three times as many shaken copies changed none of 15 defects in AlN, HfO₂ and PbTiO₃ by over 1 meV, but shakes can miss a lower form altogether. Only fluorites can have had such starts, and the method says if they did. ", "series": ["The 180° wall on (010), with the tetragonal pattern reversed and the polar layers in register, which is locally Pbca, moving so that the threefold oxygens pass through the cations' plane, into the next tetrahedron along c, in HfO₂, on its own relaxed lattice, with a defect at (0, 0, 0) and (0.25, −0.25, −0.25) of the non-polar parent's cell, in a supercell of 168 sites, changing the defect", "The 180° wall on (010), with the tetragonal pattern reversed and the polar layers in register, which is locally Pbca, moving so that the threefold oxygens pass through the cations' plane, into the next tetrahedron along c, with La in place of a cation paired with a vacancy of O, with a charge of +1, at (0, 0, 0) and (0.25, −0.25, −0.25) of the non-polar parent's cell, in a supercell of 168 sites, changing the crystal"], "lab_check": "No measured wall energy, barrier or binding energy was found for HfO₂ or ZrO₂, so these values are unchecked. Of the first twelve 180° walls calculated in Hf₀.₅Zr₀.₅O₂, the main method's lowest is the one that is locally Pbca, which is the one that has been imaged (PMC8814215). That is a weak test, since earlier calculations agree. A preprint's line scans find more La at two of HfO₂'s walls than in the domains (arXiv:2603.15041), and our mark, set beforehand, was that La paired with a vacancy binds by over 0.05 eV at more than half of the walls. It does so at four of the six that were calculated, one of them by only 0.07 eV, and the other two give no binding, since the vacancy hops. That too is weak, as it tests only a sign, and our rule for telling a hop was settled after those runs.", "doubts": ["Some of these results are doubtful; see the notes after them."], "frame": "The wall lies in the xy plane, with the domain A above it and B below, and a step moves it upwards, so that B grows. From the non-polar parent, A's cations are shifted against its anions towards +x, and B's towards −x, and at a 90° wall both towards +z as well. A row is a line of atoms along x.", "clean_wall's_barrier_eV": {"r²SCAN+rVV10": 0.826, "r²SCAN": 0.856, "PBEsol": 0.806, "LDA": 0.84, "HSE06": 0.93}, "barrier_of_the_step_through_the_defect_upwards_and_downwards_eV": {"r²SCAN+rVV10": [1.27, 1.029], "r²SCAN": [1.271, 1.094], "PBEsol": [1.221, 0.989], "LDA": [1.305, 0.966], "HSE06": [1.336, 1.177]}, "agreement": "The methods agree on the sign of the barrier of the step through the defect, as the mean of its two directions, less the clean wall's, and span 10% of the largest value.", "as_the_wall_passes": {"states": ["defect deep in A", "wall 8.1 Å below the pair's middle", "top of band 1", "wall 3.1 Å below the pair's middle", "top of band 2", "wall 1.9 Å above the pair's middle, in a changed form", "top of band 3, after a hop", "wall 6.9 Å above the pair's middle, in a changed form", "defect deep in B, in a changed form"], "energies_eV": {"r²SCAN+rVV10": [0.0, -0.006, 0.788, 0.034, 1.304, 0.275, 0.611, -0.343, -0.397], "r²SCAN": [0.0, -0.008, 0.814, 0.018, 1.289, 0.195, 0.644, -0.321, -0.378], "PBEsol": [0.0, -0.008, 0.762, 0.019, 1.239, 0.25, 0.581, -0.324, -0.374], "LDA": [0.0, -0.006, 0.794, 0.033, 1.338, 0.372, 0.58, -0.373, -0.42], "HSE06": [0.0, -0.008, 0.889, 0.026, 1.362, 0.185, 0.704, -0.362, -0.421]}}, "in_r²SCAN+rVV10": {"clean_wall_energy_mJ_per_m2": -39, "single_domain": {"lattice_Å": {"a": 5.231, "b": 5.018, "c": 5.043}, "change_of_polarisation_as_the_wall_passes_by_Berry_phases_µC_per_cm2": 136.1}, "deep_in_A": {"La in place of Hf": {"distances_to_the_nearest_counter_ions_Å": [2.28, 2.3, 2.34, 2.36, 2.38, 2.42, 2.63, 3.63], "Bader_charge": 2.13}, "a vacancy of O": {"distances_of_the_nearest_counter_ions_from_the_empty_site_Å": [1.99, 2.28, 2.44, 3.31]}, "from_the_first_part_to_the_second_Å": [-1.73, 0.53, -0.83], "furthest_move_of_a_host_atom": "O, by 0.58 Å"}, "deep_in_B": {"La in place of Hf": {"distances_to_the_nearest_counter_ions_Å": [2.35, 2.39, 2.39, 2.43, 2.48, 2.48, 2.5, 2.53], "Bader_charge": 2.15}, "a vacancy of O": {"distances_of_the_nearest_counter_ions_from_the_empty_site_Å": [2.09, 2.23, 2.31, 3.28]}, "from_the_first_part_to_the_second_Å": [-3.11, 0.63, -0.85], "furthest_move_of_a_host_atom": "O, by 1.48 Å"}, "at_the_lowest_of_the_wall's_places": {"La in place of Hf": {"distances_to_the_nearest_counter_ions_Å": [2.35, 2.38, 2.4, 2.43, 2.48, 2.48, 2.5, 2.53], "Bader_charge": 2.15}, "a vacancy of O": {"distances_of_the_nearest_counter_ions_from_the_empty_site_Å": [2.09, 2.23, 2.31, 3.27]}, "from_the_first_part_to_the_second_Å": [-3.1, 0.62, -0.84], "furthest_move_of_a_host_atom": "O, by 1.50 Å"}}, "from_the_last_filled_level_to_the_first_empty_one_on_the_k-mesh_deep_in_A_deep_in_B_and_at_the_lowest_place_eV": {"about": "The charged sheet bends the bands across this cell, which can narrow these by 1 eV or more, and in a squat cell its images can widen them. So they're neither the crystal's gap nor a lone defect's level.", "r²SCAN+rVV10": [3.86, 4.41, 4.38], "HSE06": [4.88, 5.5, 5.47], "with_the_walls_and_no_defect": {"r²SCAN+rVV10": 5.1, "HSE06": 6.25}}, "structure_in_r²SCAN+rVV10": {"about": "The atoms within 3.9 Å of the first-named part of the defect at the lowest of the wall's places, in Å from it.", "atoms": ["La 0.000 0.000 0.000", "O 1.488 -1.288 1.277", "O -1.085 -1.675 1.297", "O -1.254 1.266 1.603", "O 1.559 1.350 -1.278", "O -1.888 1.139 -1.124", "O 1.438 1.341 1.506", "O 1.297 -1.678 -1.330", "O -1.453 -1.522 -1.409", "Hf -2.323 -0.301 2.530", "Hf -2.421 2.595 0.151", "Hf -2.388 -0.157 -2.650", "O -0.517 -0.777 3.481", "Hf 2.576 -0.179 -2.549", "Hf 2.793 2.310 0.183", "Hf -0.045 -2.569 -2.578", "Hf 0.245 -2.624 2.547", "Hf 0.169 2.632 2.564", "Hf -2.250 -2.921 0.183", "Hf 2.622 -2.636 0.151", "Hf 2.672 -0.230 2.587", "Hf 0.191 2.825 -2.671"]}, "notes_on_the_results": {"doubts": ["Deep in B the defect shifted 2 of the rows beside it by over a third of a reversal.", "In 1 of the 9 states, which are marked below, the vacancy's layer has mostly reversed by the other route, which amounts to a hop with the wall a step from where it's said to be. Their energies include that hop, so no binding, barrier or difference between the domains is given that would rest on them.", "In 3 of the 6 relaxed structures, which are marked below, a host atom lies over 1 Å from its place in the clean cell, so the defect has changed its form there. Any value that rests on them includes that change, which in so narrow a cell can take in a whole layer of oxygen. Such a layer can be half reversed, so the wall's stated distances are then only nominal, a lower form at one place may have been refused as another's, and one step's barrier isn't like for like with other defects'.", "Deep in A the search also found a form that is 0.53 eV lower in r²SCAN+rVV10. It isn't counted, since an atom had hopped or too much of the host had moved, so the form that is counted is only metastable.", "A changed form is counted elsewhere, and may be much like one that runs on into a hop in a domain. So no binding, highest climb or difference between the domains is given.", "Band 3 has more humps than its images resolve, so a lower form or path may have been missed.", "Band 3 passes a form that lies at least 120 meV below both its ends (11% of its height), which the values leave out.", "Band 3 has a well on its way. Between its images the highest climbs, upwards and downwards, are 1.00 and 1.08 eV in r²SCAN+rVV10, while the other values count only its top and its ends."]}, "run_times": ["r²SCAN+rVV10 relaxation of the unit cell in our DFT code, with starts or steps proposed by the learned potential PET-MAD, and its Berry phases (12 atoms): 73 s on 8 vCPUs (AMD EPYC).", "r²SCAN+rVV10 relaxations and elastic bands of a clean wall in our DFT code, with starts or steps proposed by the learned potential PET-MAD (84 atoms): 2,595 s on 8 vCPUs (AMD EPYC).", "r²SCAN+rVV10 single points in our DFT code, with a search for lower electronic states, 2 runs (84 to 168 atoms): 558 to 1,245 s each on 8 vCPUs (AMD EPYC).", "r²SCAN+rVV10 relaxations and elastic bands of the clean wall in the defect's cell, in our DFT code, with starts or steps proposed by the learned potential PET-MAD (168 atoms): 2,444 s on 16 vCPUs (AMD EPYC).", "r²SCAN+rVV10 relaxations of the defect with the wall at one place, in our DFT code, with starts or steps proposed by the learned potential PET-MAD, 6 runs (167 atoms): 405 to 1,118 s each on 8 vCPUs (AMD EPYC).", "r²SCAN+rVV10 relaxations in our DFT code, where the defect's forms at the wall's places differed, from each other's (167 atoms): 1,185 s on 8 vCPUs (AMD EPYC).", "a search by the learned potential PET-MAD for forms of the defect with one anion moved far, and r²SCAN+rVV10 relaxations in our DFT code of any low ones, 6 runs (167 atoms): 232 to 682 s each on 16 vCPUs (Intel Xeon).", "r²SCAN+rVV10 relaxations in our DFT code, where the defect's forms at the wall's places differed, from each other's (167 atoms): 1,196 s on 16 vCPUs (Intel Xeon).", "r²SCAN+rVV10 elastic bands of one step of the wall, in our DFT code, with starts or steps proposed by the learned potential PET-MAD, 3 runs (167 atoms): 1,072 to 5,087 s each on 16 vCPUs (AMD EPYC, Intel Xeon 6975P-C).", "r²SCAN relaxation of the unit cell in our DFT code, with starts or steps proposed by the learned potential PET-MAD, and its Berry phases (12 atoms): 61 s on 8 vCPUs (AMD EPYC).", "r²SCAN single points in our DFT code, with a search for lower electronic states (168 atoms): 1,211 s on 8 vCPUs (AMD EPYC).", "PBEsol relaxation of the unit cell in our DFT code, with starts or steps proposed by the learned potential PET-MAD, and its Berry phases (12 atoms): 63 s on 8 vCPUs (AMD EPYC).", "PBEsol single points in our DFT code, with a search for lower electronic states (168 atoms): 417 s on 8 vCPUs (AMD EPYC).", "LDA relaxation of the unit cell in our DFT code, with starts or steps proposed by the learned potential PET-MAD, and its Berry phases (12 atoms): 55 s on 8 vCPUs (AMD EPYC).", "LDA single points in our DFT code, with a search for lower electronic states (168 atoms): 275 s on 8 vCPUs (AMD EPYC).", "HSE06 relaxation of the unit cell in our DFT code, with starts or steps proposed by the learned potential PET-MAD (12 atoms): 63 s on 8 vCPUs (AMD EPYC).", "HSE06 single points in our DFT code, with a search for lower electronic states (168 atoms): 107 s on one H200.", "r²SCAN+rVV10 single points in our DFT code, with a search for lower electronic states (167 atoms): 4,321 s on 16 vCPUs (Intel Xeon).", "r²SCAN single points in our DFT code, with a search for lower electronic states (167 atoms): 1,988 s on 16 vCPUs (AMD EPYC).", "PBEsol single points in our DFT code, with a search for lower electronic states (167 atoms): 379 s on 16 vCPUs (AMD EPYC).", "LDA single points in our DFT code, with a search for lower electronic states (167 atoms): 579 s on 16 vCPUs (Intel Xeon).", "HSE06 single points in our DFT code, with a search for lower electronic states (167 atoms): 21,683 s on 16 vCPUs (Intel Xeon)."]}